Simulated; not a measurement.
{"series": "The ions of HfFX3, in the gas", "what_changes": "the ligand X", "about": "These values are gathered from the members' own records, and the series may have further members that aren't given here. A pair of members is compared in the methods that have both. The methods disagree on it if two put it in opposite orders, each by more than any stated margin, and it's otherwise too close to tell if one is within that margin. Signs are counted likewise. A percentage is null where the mean size is within the margin. Agreement between methods doesn't show that they're right.", "quantities": [{"quantity": "the vertical ionisation energy, in eV", "methods_and_checks": ["Single points in PySCF, in a triple-zeta basis with diffuse functions (quadruple zeta for CCSD(T)), on ωB97X-D3(BJ) structures, with a shared spin–orbit shift and, unless the value is vertical, zero-point energy. A member may never have been made. The check that follows covers only the members that are marked as within it. On 24 measured vertical ionisation energies of transition metals' compounds (d⁰ and d¹⁰ halides and oxides, metallocenes and two carbonyls), ωB97M-V is off by a mean of 0.22 eV (2.3%), which passes the limit of 5% that was set beforehand, as do its trends."], "members": [{"member": "HfFCl3 (X = Cl)", "ωB97M-V": 12.07, "PBE0-D3(BJ)": 11.61, "r²SCAN-D4": 11.35, "B2GP-PLYP-D3(BJ)": 11.92, "CCSD(T)": 12.15}, {"member": "HfF(NMe2)3 (X = NMe2, dimethylamido)", "ωB97M-V": 8.1, "PBE0-D3(BJ)": 7.65, "r²SCAN-D4": 7.32, "B2GP-PLYP-D3(BJ)": 8.08}, {"member": "HfF(OH)3 (X = OH, hydroxo)", "ωB97M-V": 11.53, "PBE0-D3(BJ)": 11.03, "r²SCAN-D4": 10.64, "B2GP-PLYP-D3(BJ)": 11.44, "CCSD(T)": 11.7}], "agreement": {"margin": 0.05, "all methods": {"on_each_member's_sign": {"agree": 3, "disagree": 0}, "on_each_pair's_order": {"agree": 3, "disagree": 0}}, "PBE0-D3(BJ) against ωB97M-V": {"on_each_member's_sign": {"agree": 3, "disagree": 0}, "on_each_pair's_order": {"agree": 3, "disagree": 0}, "mean_difference": -0.47, "mean_absolute_difference_as_percent_of_the_mean_size": 4.4, "mean_absolute_difference_in_changes_between_members_as_percent_of_their_mean_size": 1.3}, "r²SCAN-D4 against ωB97M-V": {"on_each_member's_sign": {"agree": 3, "disagree": 0}, "on_each_pair's_order": {"agree": 3, "disagree": 0}, "mean_difference": -0.797, "mean_absolute_difference_as_percent_of_the_mean_size": 7.5, "mean_absolute_difference_in_changes_between_members_as_percent_of_their_mean_size": 4.3}, "B2GP-PLYP-D3(BJ) against ωB97M-V": {"on_each_member's_sign": {"agree": 3, "disagree": 0}, "on_each_pair's_order": {"agree": 3, "disagree": 0}, "mean_difference": -0.0867, "mean_absolute_difference_as_percent_of_the_mean_size": 0.8, "mean_absolute_difference_in_changes_between_members_as_percent_of_their_mean_size": 3.3}, "CCSD(T) against ωB97M-V": {"on_each_member's_sign": {"agree": 2, "disagree": 0}, "on_each_pair's_order": {"agree": 1, "disagree": 0}, "mean_difference": 0.125, "mean_absolute_difference_as_percent_of_the_mean_size": 1.1, "mean_absolute_difference_in_changes_between_members_as_percent_of_their_mean_size": 16.7}}}, {"quantity": "the adiabatic ionisation energy, in eV", "methods_and_checks": ["Single points in PySCF, in a triple-zeta basis with diffuse functions (quadruple zeta for CCSD(T)), on ωB97X-D3(BJ) structures, with a shared spin–orbit shift and, unless the value is vertical, zero-point energy. A member may never have been made. Each ion has the lowest form that any start reached. Other isomers weren't searched for, and may lie lower. The check that follows covers only the members that are marked as within it. On 23 measured adiabatic ionisation energies of transition metals' compounds (small oxides, carbonyls, Cp compounds and three monofluorides), ωB97M-V is off by a mean of 0.22 eV (2.9%), which passes the limit of 5% that was set beforehand, as do its trends."], "members": [{"member": "HfFCl3 (X = Cl)", "ωB97M-V": 11.5, "PBE0-D3(BJ)": 11.32, "r²SCAN-D4": 11.29, "B2GP-PLYP-D3(BJ)": 11.5, "CCSD(T)": 11.6}, {"member": "HfF(NMe2)3 (X = NMe2, dimethylamido)", "ωB97M-V": 7.33, "PBE0-D3(BJ)": 7.07, "r²SCAN-D4": 6.92, "B2GP-PLYP-D3(BJ)": 7.27}, {"member": "HfF(OH)3 (X = OH, hydroxo)", "ωB97M-V": 10.94, "PBE0-D3(BJ)": 10.7, "r²SCAN-D4": 10.56, "B2GP-PLYP-D3(BJ)": 11.01, "CCSD(T)": 11.11}], "agreement": {"margin": 0.05, "all methods": {"on_each_member's_sign": {"agree": 3, "disagree": 0}, "on_each_pair's_order": {"agree": 3, "disagree": 0}}, "PBE0-D3(BJ) against ωB97M-V": {"on_each_member's_sign": {"agree": 3, "disagree": 0}, "on_each_pair's_order": {"agree": 3, "disagree": 0}, "mean_difference": -0.227, "mean_absolute_difference_as_percent_of_the_mean_size": 2.3, "mean_absolute_difference_in_changes_between_members_as_percent_of_their_mean_size": 1.9}, "r²SCAN-D4 against ωB97M-V": {"on_each_member's_sign": {"agree": 3, "disagree": 0}, "on_each_pair's_order": {"agree": 3, "disagree": 0}, "mean_difference": -0.333, "mean_absolute_difference_as_percent_of_the_mean_size": 3.4, "mean_absolute_difference_in_changes_between_members_as_percent_of_their_mean_size": 4.8}, "B2GP-PLYP-D3(BJ) against ωB97M-V": {"on_each_member's_sign": {"agree": 3, "disagree": 0}, "on_each_pair's_order": {"agree": 3, "disagree": 0}, "mean_difference": 0.00333, "mean_absolute_difference_as_percent_of_the_mean_size": 0.4, "mean_absolute_difference_in_changes_between_members_as_percent_of_their_mean_size": 3.1}, "CCSD(T) against ωB97M-V": {"on_each_member's_sign": {"agree": 2, "disagree": 0}, "on_each_pair's_order": {"agree": 1, "disagree": 0}, "mean_difference": 0.135, "mean_absolute_difference_as_percent_of_the_mean_size": 1.2, "mean_absolute_difference_in_changes_between_members_as_percent_of_their_mean_size": 12.5}}}, {"quantity": "the adiabatic electron affinity, in eV", "methods_and_checks": ["Single points in PySCF, in a triple-zeta basis with diffuse functions (quadruple zeta for CCSD(T)), on ωB97X-D3(BJ) structures, with a shared spin–orbit shift and, unless the value is vertical, zero-point energy. A member may never have been made. Each ion has the lowest form that any start reached. Other isomers weren't searched for, and may lie lower. The check that follows covers only the members that are marked as within it. On 36 measured adiabatic electron affinities of transition metals' compounds (mostly oxides and carbonyls, with only two halides), ωB97M-V is off by a mean of 0.20 eV (9.8%), which passes the limit of 12% that was set beforehand, as do its trends."], "members": [{"member": "HfFCl3 (X = Cl)", "ωB97M-V": 1.01, "PBE0-D3(BJ)": 0.98, "r²SCAN-D4": 0.99, "B2GP-PLYP-D3(BJ)": 0.94, "CCSD(T)": 1.0}, {"member": "HfF(NMe2)3 (X = NMe2, dimethylamido)", "note": "In ωB97M-V the anion lies above the neutral and a free electron, so it's at best metastable.", "ωB97M-V": -0.59, "PBE0-D3(BJ)": -0.56, "r²SCAN-D4": -0.5, "B2GP-PLYP-D3(BJ)": -0.62}, {"member": "HfF(OH)3 (X = OH, hydroxo)", "note": "The lowest form found of HfF(OH)3⁻ doesn't hold its electron in ωB97M-V."}], "agreement": {"margin": 0.05, "all methods": {"on_each_member's_sign": {"agree": 2, "disagree": 0}, "on_each_pair's_order": {"agree": 1, "disagree": 0}}, "PBE0-D3(BJ) against ωB97M-V": {"on_each_member's_sign": {"agree": 2, "disagree": 0}, "on_each_pair's_order": {"agree": 1, "disagree": 0}, "mean_difference": 0.0, "mean_absolute_difference_as_percent_of_the_mean_size": 3.7, "mean_absolute_difference_in_changes_between_members_as_percent_of_their_mean_size": 3.7}, "r²SCAN-D4 against ωB97M-V": {"on_each_member's_sign": {"agree": 2, "disagree": 0}, "on_each_pair's_order": {"agree": 1, "disagree": 0}, "mean_difference": 0.035, "mean_absolute_difference_as_percent_of_the_mean_size": 6.9, "mean_absolute_difference_in_changes_between_members_as_percent_of_their_mean_size": 6.9}, "B2GP-PLYP-D3(BJ) against ωB97M-V": {"on_each_member's_sign": {"agree": 2, "disagree": 0}, "on_each_pair's_order": {"agree": 1, "disagree": 0}, "mean_difference": -0.05, "mean_absolute_difference_as_percent_of_the_mean_size": 6.3, "mean_absolute_difference_in_changes_between_members_as_percent_of_their_mean_size": 2.5}}}, {"quantity": "the peak of the total cross section for ionisation by electrons, in Å²", "methods_and_checks": ["The binary-encounter-Bethe (BEB) model, on PySCF's Hartree–Fock orbitals with its threshold moved to DFT's ionisation energy, or on G₀W₀'s levels from ωB97X-D3(BJ). Both have core potentials beyond Ne. On 1 measured peak cross section of a transition metal's compound, BEB on Hartree–Fock's levels is off by 0.30 Å² (2.0%), but that is too few to judge."], "members": [{"member": "HfFCl3 (X = Cl)", "BEB on Hartree–Fock's levels": 12.8, "BEB on G₀W₀'s levels": 14.5}, {"member": "HfF(NMe2)3 (X = NMe2, dimethylamido)", "BEB on Hartree–Fock's levels": 27.9, "BEB on G₀W₀'s levels": 31.6}, {"member": "HfF(OH)3 (X = OH, hydroxo)", "BEB on Hartree–Fock's levels": 9.69, "BEB on G₀W₀'s levels": 11.5}], "agreement": {"BEB on G₀W₀'s levels against BEB on Hartree–Fock's levels": {"on_each_member's_sign": {"agree": 3, "disagree": 0}, "on_each_pair's_order": {"agree": 3, "disagree": 0}, "mean_difference": 2.4, "mean_absolute_difference_as_percent_of_the_mean_size": 14.3, "mean_absolute_difference_in_changes_between_members_as_percent_of_their_mean_size": 11.0}}}, {"quantity": "the mean static electronic polarisability, in Å³", "methods_and_checks": ["ωB97M-V without its VV10 term, in PySCF, with all electrons in x2c-TZVPPall and diffuse functions. The polarisability is the electronic part alone, from the dipole in small static fields. The check that follows covers only the members that are marked as within it. On 16 measured polarisabilities (of hydrides, halides, three metallocenes and OsO4), ωB97M-V is off by a mean of 0.31 Å³ (3.6%), which passes the limit of 6% that was set beforehand, as do its trends."], "members": [{"member": "HfFCl3 (X = Cl)", "ωB97M-V": 11.7}, {"member": "HfF(NMe2)3 (X = NMe2, dimethylamido)", "ωB97M-V": 21.7}, {"member": "HfF(OH)3 (X = OH, hydroxo)", "ωB97M-V": 7.37}]}]}